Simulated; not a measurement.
{"formula": "BaIr2As2", "space_group": "C2/c", "property": "Bader charges", "method": {"name": "r²SCAN, with Bader's analysis of the density", "program": "our DFT code", "known_error": "In our tests on over 100 crystals, our DFT code's and VASP's mean charges of an element differed by 0.01 e in the median, and by about 0.3 e at most, in perchlorates, where our DFT code's match a calculation with all the electrons."}, "notes": ["A Bader charge is not an oxidation state: in a salt it's usually smaller, and in an alloy it also counts how the atoms share the space.", "Our own script averages the atoms' charges, and gives any maximum of the density on a bond between two like atoms of a non-metal or metalloid to those atoms.", "Electrons between the atoms, as in an electride, count as an atom's unless the density has a maximum there.", "The values leave out spin–orbit coupling."], "structure": {"cell": {"a": 11.127, "b": 6.959, "c": 7.84, "beta": 132.79}, "sites": [["Ba", "4e", 0, 0.1184, 0.25], ["Ir", "8f", 0.1099, 0.3937, 0.7072], ["As", "8f", 0.1876, 0.3595, 0.0872]], "relaxed_in": "r²SCAN", "starting_structure": "a calculated one from the Alexandria database"}, "values": {"mean_charges_e": {"Ba": 1.36, "Ir": -0.62, "As": -0.06}, "mean_basin_volumes_Å3": {"Ba": 26.9, "Ir": 23.1, "As": 19.1}}, "ground_state": {"method": "r²SCAN", "program": "our DFT code", "energy_above_hull_meV_per_atom": 24, "magnetic_order": "none"}, "notes_on_the_results": {"notes": ["The remaining notes are on the crystal's structure and ground state.", "The crystal lies 24 meV per atom above another structure of this formula, one built by analogy with a form of BaRh₂As₂, in space group I4/mmm."]}, "run_times": {"this_property": ["Our DFT code, r²SCAN single point with Bader charges (10 atoms, 384 k-points): 23 s on 16 vCPUs (AMD EPYC)."]}}